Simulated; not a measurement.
{"formula": "NaLa2GaS5", "space_group": "Cmc2_1", "property": "effective masses", "method": {"name": "r²SCAN without spin–orbit coupling or phonons, as the bare bands' conductivity masses, averaged over each edge's carriers at 300 K", "program": "The DFT code and BoltzTraP2 26.3.1", "known_error": "In our tests against HSE06 with spin–orbit coupling, r²SCAN's mean masses were 8% off for the electrons of 12 semiconductors and 13% off for the holes of nine, which were mostly too light."}, "notes": ["A carrier's mass is the harmonic mean over directions.", "The distance to the next band is the least at one k-point, among the states within 0.1 eV of the edge.", "Coordinates of k are in the reciprocal axes of the conventional cell.", "The remaining notes are on the crystal's structure and ground state.", "The gap in r²SCAN is typically 20 to 30% too narrow, by our tests."], "structure": {"cell": {"a": 3.956, "b": 17.425, "c": 11.784}, "sites": [["Na", "4a", 0, 0.2056, 0], ["La", "4a", 0, 0.1197, 0.3342], ["La", "4a", 0, 0.1343, 0.7048], ["Ga", "4a", 0, 0.4413, 0.5749], ["S", "4a", 0, 0.04, 0.971], ["S", "4a", 0, 0.2906, 0.3339], ["S", "4a", 0, 0.3239, 0.6625], ["S", "4a", 0, 0.3602, 0.0133], ["S", "4a", 0, 0.4949, 0.2434]], "relaxed_in": "r²SCAN", "starting_structure": "a calculated one from the Alexandria database"}, "values": {"electron_mass_mₑ": 0.69, "electron_masses_by_direction_mₑ": {"along a": 0.3, "along c": 1.3, "along b": 4.2}, "electron_density_of_states_mass_mₑ": 1.2, "effective_density_of_conduction_states_at_300_K_per_cm3": 3.1e+19, "conduction_bottom_at": "zone-boundary point k = (0, 1, 0)", "distance_to_the_next_conduction_band_eV": 0.24, "hole_mass_mₑ": 0.8, "hole_masses_by_direction_mₑ": {"along b": 0.37, "along c": 1.7, "along a": 2.1}, "hole_density_of_states_mass_mₑ": 1.0, "effective_density_of_valence_states_at_300_K_per_cm3": 2.6e+19, "valence_top_at": "Γ", "distance_to_the_next_valence_band_eV": 0.2}, "ground_state": {"method": "r²SCAN", "program": "dft", "energy_above_hull_meV_per_atom": 27, "magnetic_order": "none"}, "run_times": {"this_property": ["r²SCAN single point with band energies, 6 runs (18 atoms, 24 k-points): from 15 s (bands at 104 k-points) to 47 s (bands at 320 k-points) on 16 vCPUs, summing to 2.8 min.", "BoltzTraP2, band interpolation and Boltzmann transport (18 atoms, 6 bands, 521 irreducible k-points): 10 s on 4 vCPUs (AMD EPYC).", "Together these used 46 vCPU-minutes."]}}